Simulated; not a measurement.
{"formula": "BaCa2CuF8", "space_group": "P-1", "property": "refractive index and optical absorption", "method": {"name": "r²SCAN by independent particles, moved to HSE06's gap, without excitons, local fields, phonons or spin–orbit coupling", "program": "dft", "known_error": "We have no test on magnets, and in our tests on 54 other crystals with direct gaps over 1.2 eV, it missed the refractive index measured below the gap by 3% on average."}, "notes": ["The onsets share the error of HSE06's gap. In our tests on 44 magnetic insulators of 3d metals, HSE06 missed the measured gap, mostly an edge of absorption, by 0.7 eV on average, and was usually too wide.", "The remaining notes are on the crystal's structure and ground state.", "r²SCAN can choose the wrong magnetic order, or give one to a crystal that really has none."], "caution": "Some of these results are doubtful; see the notes after them.", "structure": {"cell": {"a": 4.295, "b": 5.476, "c": 7.674, "alpha": 89.59, "beta": 84.71, "gamma": 87.11}, "sites": [["Ba", "1a", 0, 0, 0], ["Ca", "2i", 0.4427, 0.4996, 0.2602], ["Cu", "1b", 0, 0, 0.5], ["F", "2i", 0.0619, 0.3654, 0.7635], ["F", "2i", 0.2031, 0.1282, 0.299], ["F", "2i", 0.3199, 0.7382, 0.5092], ["F", "2i", 0.4967, 0.7302, 0.9991]], "relaxed_in": "r²SCAN", "starting_structure": "a calculated one from the Alexandria database"}, "values": {"refractive_index_at_long_wavelengths": 1.46, "electronic_permittivity": 2.14, "refractive_index_at_589_nm": 1.47, "refractive_index_at_589_nm_by_polarisation": {"at 44° from b": 1.45, "at 40° from c": 1.48, "at 48° from a": 1.48}, "birefringence_at_long_wavelengths": 0.028, "birefringence_at_589_nm": 0.031, "abbe_number": 95, "onset_of_direct_absorption_at_1_per_μm_eV": 5.56, "onset_above_band_gap_eV": 0.06, "onset_of_direct_absorption_at_10_per_μm_eV": 7.48, "direct_absorption_at_589_nm_per_μm": 0, "efficiency_of_an_ideal_solar_cell_0.5_μm_thick_by_direct_absorption_percent": 0.0}, "ground_state": {"method": "r²SCAN", "program": "dft", "energy_above_hull_meV_per_atom": 87, "magnetic_order": "antiferromagnetic"}, "notes_on_the_results": {"notes": ["Every transition is moved up by 2.98 eV, which makes the least direct gap 5.54 eV, as in HSE06. The band gap in HSE06 is 5.49 eV, and without phonons nothing is absorbed between the two.", "The transition across r²SCAN's least direct gap is forbidden or nearly so: its Kane energy 2|p|²/m is under 0.01 eV. No transition at that point up to 3.0 eV higher has a mean Kane energy of 1 eV.", "Some polarisation reaches 1 per μm at 5.54 eV, but from 5.68 to 6.34 eV none does, and only at 9.37 eV do they all. The first polarisation lies at 42° from a and the last at 50° from c, 85° apart. In between, the strongest absorption falls back to 0.00 per μm, at 6.08 eV.", "Up to 13 eV, the mean ε₂, smoothed by 0.1 eV, has peaks of 0.39 at 8.0 eV and 0.86 at 9.2 eV.", "The shift exceeds the gap that it corrects, so the strength of the absorption near the edge is uncertain. Where that absorption is strong, the index is uncertain too, even at long wavelengths. In a magnet one shift for all transitions is crude, and those within an ion's own shell, which colour many such crystals, are missing.", "A weaker band lies below the main absorption, and the onset at 1 per μm may be either's.", "The remaining notes are on the crystal's structure and ground state.", "Without a U, the gap in r²SCAN of a compound with moments on an open d shell can be several times too narrow."]}, "run_times": {"this_property": ["HSE06 single point with band energies (24 atoms, 24 k-points, bands at 6 k-points, spin-polarised): 67 s on 16 vCPUs (AMD EPYC).", "r²SCAN single point with independent-particle optics, 2 runs (24 atoms, 112 k-points, spin-polarised): 31 s (1 k-point for the optics, 69 empty bands) and 30 min (106 empty bands, k·p interpolation between the k-points) on 16 vCPUs (AMD EPYC).", "Together these used 8.5 vCPU-hours."]}}